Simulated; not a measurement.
{"formula": "NaLiUCl6", "space_group": "P-31c", "property": "effective masses", "method": {"name": "r²SCAN+U without spin–orbit coupling or phonons, as the bare bands' conductivity masses, averaged over each edge's carriers at 300 K", "program": "The DFT code and BoltzTraP2 26.3.1"}, "notes": ["A carrier's mass is the harmonic mean over directions.", "The distance to the next band is the least at one k-point, among the states within 0.1 eV of the edge.", "A density-of-states mass is that of one band with both spins which would hold as many carriers.", "Spin–orbit coupling splits a degenerate valence top, and can make the holes' density-of-states mass lighter.", "The moments are held in their order, which a real crystal may have lost at 300 K. Another order, even of nearly the same energy, can halve or double a heavy mass.", "Values are capped at 50 mₑ. A heavier mass is only rough, and the interpolation's noise can make it far too light.", "These masses can depend strongly on the U, and with the same U two codes differed by a quarter in one of our tests. Real carriers in such a crystal may hop as small polarons, which are left out.", "In reality an actinide's 5f bands are much changed by spin–orbit coupling and by correlation, which are left out, so the figures for any edge that is made of them are only a rough guide.", "Coordinates of k are in the reciprocal axes of the conventional cell.", "The remaining notes are on the crystal's structure and ground state.", "The ground state's moments on uranium are the spins alone, without the orbital moments that spin–orbit coupling brings. The real moments on uranium, and their order, may be quite different, or they may vanish.", "In our tests on UO₂, CeO₂ and CeF₃, the gap in r²SCAN+U was about 1 to 3 eV too narrow (against the measured gaps in Chen and Kaltsoyannis, J. Phys. Chem. C 126, 11426, 2022; Lukens et al., Chemical Science, 2023; and Itoh et al., Journal of Luminescence, 2009).", "With spin–orbit coupling a gap in r²SCAN+U is usually too narrow, so it needn't be nearer the real one than the gap without.", "r²SCAN+U can choose the wrong magnetic order, or give one to a crystal that really has none."], "caution": "Some of these results are doubtful; see the notes after them.", "values": {"electron_mass_mₑ": "over 50", "electron_masses_by_direction_mₑ": {"in the ab plane": 45, "along c": "over 50"}, "electron_density_of_states_mass_mₑ": 27, "effective_density_of_conduction_states_at_300_K_per_cm3": 3.4e+21, "conduction_bottom_at": "M", "distance_to_the_next_conduction_band_of_its_spin_eV": 0.0, "distance_to_the_conduction_bottom_of_the_other_spin_eV": 0.9, "hole_mass_mₑ": 20, "hole_masses_by_direction_mₑ": {"in the ab plane": 14, "along c": "over 50"}, "hole_density_of_states_mass_mₑ": 14, "effective_density_of_valence_states_at_300_K_per_cm3": 1.4e+21, "valence_top_at": "near k = (0.33, 0.33, 0.14)", "distance_to_the_next_valence_band_of_its_spin_eV": 0.0, "distance_to_the_valence_top_of_the_other_spin_eV": 1.45}, "structure": {"cell": {"a": 6.629, "c": 12.454}, "sites": [["Na", "2b", 0, 0, 0], ["Li", "2c", "1/3", "2/3", 0.25], ["U", "2d", "2/3", "1/3", 0.25], ["Cl", "12i", 0.0052, 0.3542, 0.1305]], "relaxed_in": "r²SCAN+U (U = 1 eV on uranium)", "starting_structure": "a calculated one from the Alexandria database"}, "ground_state": {"method": "r²SCAN+U", "program": "dft", "energy_above_hull_meV_per_atom": 0, "magnetic_order": "ferromagnetic", "kind_of_order_is_decided_in_this_method": false}, "notes_on_the_results": {"notes": ["The conduction band comes within 0.02 eV of its bottom at a point near k = (0.64, −0.29, 0.28) too.", "Electrons, whose edge lies at M: 45.2 mₑ in the ab plane and 290 along c, with a harmonic mean of 63. Their band comes within 0.02 eV of that edge at a point near k = (0.64, −0.29, 0.28), where the gap counts as direct. Their density-of-states mass, that of one band with both spins which would hold as many carriers as all their valleys do, is 26.5 mₑ. At the edge's own wavevector, the next band of its spin lies 0.02 eV higher. Among the states within 0.1 eV of the edge, that vertical distance falls to zero. The other spin's edge lies about 0.90 eV higher.", "The valence band comes within 0.02 eV of its top at a point near k = (0.64, −0.29, 0.28) too.", "Holes, whose edge lies at a point near k = (0.33, 0.33, 0.14): 13.6 mₑ in the ab plane and 330 along c, with a harmonic mean of 19.9. Their band comes within 0.02 eV of that edge at a point near k = (0.64, −0.29, 0.28), where the gap counts as direct. Their density-of-states mass, that of one band with both spins which would hold as many carriers as all their valleys do, is 14.3 mₑ. Two bands of one spin meet at the edge, to within 5 meV. The other spin's edge lies about 1.45 eV lower.", "The gap of these bands, 1.90 eV, is well under HSE06's, 3.30, so their edges may be other states than the real ones, or have other shapes.", "The remaining notes are on the crystal's structure and ground state.", "The magnetic order is undecided, since the lowest states are too close to rank with confidence."], "on_the_method": {"known_error": "We have no test on magnets or on bands as narrow as its electrons' and holes', whose masses depend strongly on the functional and the U, and whose real carriers often hop as small polarons."}}, "run_times": {"this_property": ["r²SCAN+U single point with band energies, 5 runs (18 atoms, 108 k-points, spin-polarised): from 33 s (bands at 1 k-point) to 3.0 min (bands at 320 k-points) on 16 vCPUs (Intel Xeon), summing to 7.2 min.", "BoltzTraP2, band interpolation and Boltzmann transport (18 atoms, 8 bands, 24 irreducible k-points): 3 s on 4 vCPUs (AMD EPYC).", "Together these used 1.9 vCPU-hours."]}}